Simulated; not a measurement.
{"formula": "C20H20Cl2MnN4O2", "space_group": "P-1", "property": "Bader charges", "method": {"name": "r²SCAN+rVV10, with Bader's analysis of the density", "program": "our DFT code", "known_error": "In our tests on over 100 crystals, our DFT code's and VASP's mean charges of an element differed by 0.01 e in the median, and by about 0.3 e at most, in perchlorates, where our DFT code's match a calculation with all the electrons."}, "notes": ["Sites are numbered by element in the order of the structure's list, and are given only where an element's atoms differ by 0.05 e or more.", "A Bader charge is not an oxidation state: in a salt it's usually smaller, and in an alloy it also counts how the atoms share the space.", "Our own script averages the atoms' charges, and gives any maximum of the density on a bond between two like atoms of a non-metal or metalloid to those atoms.", "The remaining notes are on the crystal's structure and ground state.", "Without a U, the gap in r²SCAN+rVV10 of a compound with moments on an open d shell can be several times too narrow.", "r²SCAN+rVV10 can choose the wrong magnetic order, or give one to a crystal that really has none."], "values": {"mean_charges_e": {"N": -1.34, "H": 0.19, "Mn": 1.52, "C": 0.2, "O": -1.28, "Cl": -0.77}, "charges_of_unlike_sites_e": {"H1": 0.07, "H2": 0.08, "H3": 0.1, "H4": 0.09, "H5": 0.63, "H6": 0.11, "H7": 0.61, "H8": 0.06, "H9": 0.07, "H10": 0.11, "C1": 0.55, "C2": 0.54, "C3": -0.03, "C4": -0.02, "C5": -0.01, "C6": 0.54, "C7": -0.04, "C8": 0.55, "C9": -0.03, "C10": -0.02}, "mean_basin_volumes_Å3": {"N": 14.1, "H": 5.3, "Mn": 10.5, "C": 9.9, "O": 17.9, "Cl": 33.6}}, "structure": {"cell": {"a": 6.654, "b": 8.466, "c": 8.891, "alpha": 83.54, "beta": 75.66, "gamma": 79.24}, "sites": [["N", "2i", 0.0855, 0.8323, 0.8106], ["N", "2i", 0.2703, 0.5634, 0.3043], ["H", "2i", 0.0706, 0.6352, 0.9675], ["H", "2i", 0.1102, 1.0141, 0.6363], ["H", "2i", 0.1787, 0.4346, 0.7708], ["H", "2i", 0.2098, 0.8316, 0.421], ["H", "2i", 0.2191, 0.752, 0.2051], ["H", "2i", 0.2961, 0.2853, 0.6046], ["H", "2i", 0.3548, 0.8793, 0.1146], ["H", "2i", 0.3344, 0.5195, 0.0738], ["H", "2i", 0.3994, 0.1029, 0.3897], ["H", "2i", 0.421, 0.2212, 0.1167], ["Mn", "1a", 0, 0, 0], ["C", "2i", 0.1057, 0.6734, 0.8445], ["C", "2i", 0.1236, 0.8845, 0.66], ["C", "2i", 0.1636, 0.5616, 0.7328], ["C", "2i", 0.179, 0.7821, 0.5405], ["C", "2i", 0.1996, 0.6153, 0.5755], ["C", "2i", 0.2591, 0.5011, 0.4518], ["C", "2i", 0.3033, 0.335, 0.486], ["C", "2i", 0.3282, 0.4631, 0.1904], ["C", "2i", 0.3622, 0.2323, 0.3659], ["C", "2i", 0.3768, 0.2967, 0.2141], ["O", "2i", 0.2159, 0.8495, 0.1314], ["Cl", "2i", 0.3093, 0.1348, 0.8639]], "relaxed_in": "r²SCAN+rVV10", "starting_structure": "a measured one from the Crystallography Open Database"}, "ground_state": {"method": "r²SCAN+rVV10", "program": "our DFT code", "energy_above_hull_meV_per_atom": 184, "magnetic_order": "antiferromagnetic"}, "notes_on_the_results": {"notes": ["The remaining notes are on the crystal's structure and ground state.", "Its volume ends 6% smaller than in the measured structure from which it began. The calculation leaves out thermal and zero-point expansion."]}, "run_times": {"this_property": ["Our DFT code, r²SCAN+rVV10 single point with Bader charges (98 atoms, 48 k-points, spin-polarised): 3.5 min on 16 vCPUs (AMD EPYC)."]}}